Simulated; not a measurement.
{"material": "amorphous Ge₂₃As₁₈Sb₁₈Se₄₁", "nominal_atomic_percent": {"As": 18.0, "Ge": 23.0, "Sb": 18.0, "Se": 41.0}, "how_its_cells_were_made": "A learned potential (a NEP) cooled 6 melts of about 100 atoms (starting temperature 1200 K) at 0.7 K/ps, under 0.3 GPa, and another, PET-MAD, annealed them. VASP, in r²SCAN+rVV10 without spin, then relaxed each glass's atoms and volume at 0 K. The melts were cooled under a load, which was chosen to bring six trial glasses near their measured densities. So fast a quench leaves more disorder than a real glass has, and the composition may really crystallise or unmix.", "cell": "Number 2 of 6. One cell's values scatter about the glass's.", "atoms_in_the_cell": {"As": 18, "Ge": 23, "Sb": 18, "Se": 41}, "structure": {"method": "A learned potential's quench, last relaxed in r²SCAN+rVV10 by our DFT code.", "cubic_cell_side_angstrom": 14.208, "positions_angstrom": {"As": [[9.31, 3.85, 12.05], [8.76, 11.04, 3.9], [10.66, 2.42, 3.29], [6.66, 5.91, 11.75], [4.97, 3.39, 12.85], [5.99, 8.9, 3.89], [4.88, 1.71, 2.44], [10.19, 0.68, 5.0], [7.77, 0.3, 4.77], [2.98, 0.58, 10.32], [3.92, 7.38, 3.76], [10.26, 6.95, 3.42], [3.85, 3.93, 2.45], [7.7, 7.03, 13.72], [11.96, 6.17, 4.99], [9.22, 5.14, 0.02], [6.9, 2.53, 5.27], [3.01, 8.15, 5.93]], "Ge": [[3.29, 0.19, 3.7], [0.25, 6.62, 1.83], [4.16, 1.52, 0.04], [10.49, 10.9, 10.85], [11.23, 6.97, 0.98], [13.16, 13.51, 11.12], [1.36, 1.79, 11.84], [11.93, 3.7, 5.0], [5.54, 4.45, 0.78], [7.77, 3.57, 1.3], [10.71, 9.35, 4.5], [5.31, 8.93, 6.19], [11.31, 0.47, 7.87], [10.65, 12.61, 4.09], [2.31, 12.4, 10.42], [10.45, 11.19, 7.44], [7.22, 2.47, 12.37], [3.81, 9.88, 8.97], [14.03, 8.2, 4.66], [4.19, 2.64, 7.61], [4.23, 10.52, 3.33], [8.23, 1.31, 8.88], [8.49, 3.53, 3.65]], "Sb": [[1.42, 9.11, 13.06], [5.18, 5.11, 4.5], [13.73, 3.63, 9.26], [4.19, 7.02, 8.94], [7.63, 13.43, 7.2], [13.09, 7.32, 8.46], [1.91, 10.2, 4.67], [10.55, 6.48, 7.24], [9.73, 10.59, 1.46], [4.92, 0.05, 7.77], [0.0, 6.16, 12.34], [1.75, 1.6, 8.16], [5.92, 12.75, 1.09], [2.56, 13.65, 6.25], [7.52, 10.2, 12.15], [0.21, 2.83, 5.29], [14.0, 0.44, 2.45], [7.85, 3.68, 7.61]], "Se": [[0.42, 5.38, 7.56], [13.62, 0.32, 5.05], [6.81, 0.77, 10.75], [0.68, 12.2, 12.14], [12.82, 5.06, 1.07], [6.2, 7.03, 7.28], [12.18, 11.58, 5.69], [9.85, 9.07, 12.23], [1.77, 11.14, 8.45], [4.57, 10.56, 0.93], [1.82, 1.98, 14.15], [3.29, 4.12, 5.97], [11.98, 10.26, 9.17], [11.6, 12.35, 1.9], [13.19, 1.51, 12.03], [12.25, 5.8, 10.46], [13.24, 8.6, 2.28], [5.63, 7.9, 10.98], [5.59, 10.79, 7.63], [13.47, 13.64, 8.8], [10.34, 1.3, 9.96], [8.33, 11.48, 10.04], [8.26, 12.1, 13.99], [8.1, 1.48, 0.18], [8.27, 5.87, 4.15], [9.49, 8.86, 6.62], [5.04, 12.67, 4.1], [4.68, 13.67, 13.18], [0.99, 2.71, 2.82], [2.07, 6.89, 0.3], [11.25, 12.66, 12.26], [1.66, 3.98, 10.86], [11.29, 3.09, 7.24], [4.13, 11.0, 11.11], [5.72, 6.8, 0.82], [13.11, 8.52, 13.06], [8.72, 5.62, 10.54], [1.85, 13.1, 2.29], [1.56, 7.74, 10.86], [5.61, 3.96, 9.02], [1.09, 6.1, 3.96]]}}, "density": {"method": "The volume that VASP's r²SCAN+rVV10 gave after the learned potential's quench.", "known_error": "It was about 4% under the measured density in 32 chalcogenide glasses and films.", "g_per_cm3": 4.89}, "thermal_conductivity": {"method": "Calculated by the harmonic theory of Allen and Feldman, in r²SCAN+rVV10 without spin, by our plane-wave PAW DFT code. That relaxed the cell's atoms again at its volume, to 0.003 eV/Å, and found its force constants by perturbation theory, at 300 eV and Γ. They were interpolated to 4×4×4 wavevectors, with the long-ranged forces of the Born charges. A mode's diffusivity sums its couplings to the others by the heat flux, and we gave that sum's delta function a Gaussian's standard deviation of 0.4 meV, which is four spacings of the lower half of the modes. The modes have Bose–Einstein statistics, and the structure is frozen at every temperature. Anharmonicity, the long free paths of sound waves, any electrons' heat and a film's interfaces are left out.", "known_error": "It usually reads low, and it failed its check on changes. For about 35 chalcogenide glasses and films at room temperature, it gave a median of about 0.75 of the measured value, and 0.6 to 1.15 for eight in ten. Most bulk selenides read about 0.7, as did Ge₂Sb₂Te₅, the best-measured film, while one laboratory's films and two Te-rich glasses mostly read high. It followed the changes among bulk Ge–Ga–Se glasses, but among like tellurides it did worse than assuming none. Other temperatures are unchecked, and many such glasses soften or crystallise below 600 K.", "at_300_k_w_per_m_k": 0.154, "along_x_y_and_z_at_300_k_w_per_m_k": [0.14, 0.162, 0.159], "by_temperature_w_per_m_k": {"100 K": 0.14, "150 K": 0.148, "200 K": 0.151, "250 K": 0.153, "300 K": 0.154, "400 K": 0.155, "500 K": 0.155, "600 K": 0.155}}, "dielectric_response": {"method": "Perturbation theory in r²SCAN+rVV10 by our DFT code, on one shifted k-point, with the ions' part from the harmonic modes at Γ. One soft mode can dominate that part in a cell.", "known_error": "These weren't checked against measurements, and defect levels in a quenched cell's gap can inflate them. In 99 chalcogenide cells the electronic constant was a median 6% above that of a method in VASP, and the static one 9%. In this cell, the program warned that the k-points may be too few for this response.", "electronic_dielectric_constant": 11.7, "static_dielectric_constant": 19.6, "mean_born_charges_e": {"As": -0.3, "Ge": 1.99, "Sb": 2.04, "Se": -1.88}}, "run_times": ["r²SCAN+rVV10 relaxation, perturbation theory with a field and Allen–Feldman sums in our DFT code (100 atoms): 1,015 s on 16 vCPUs (AMD EPYC)."]}